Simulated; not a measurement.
{"formula": "K2Ni3S4", "space_group": "Fddd", "property": "phonon spectrum", "method": {"name": "harmonic phonons by finite displacements in r²SCAN", "program": "The DFT code for the forces and phonopy 4.13 for the interpolation, with our own scripts for the force constants and sums", "known_error": "In our tests of r²SCAN on insulators without moments, the highest optical frequency at Γ, without any longitudinal shift, was typically 1.3% from the measured one (91 crystals) and the entropy at 298 K 1.2% (62), with nine in ten within about 6 and 4%, but one soft polar mode was 30% too low."}, "notes": ["The force constants are from frozen waves at 5 distinct wavevectors, on a superlattice that is at least 11 Å across.", "The LO–TO splitting is from Born charges and ε∞ found by perturbation theory with r²SCAN.", "The sums over the modes are given whether or not the crystal survives to each temperature, and leave out anharmonicity and thermal expansion.", "An instability between the calculated wavevectors could be missed, as could a weak one to a uniform strain.", "The Debye temperature is that of a Debye spectrum with the same mean frequency, and can lie far from the usual one, which rests on the sound waves.", "The dispersion's lines are in the reciprocal axes of the conventional cell, and run from Γ up to the wave that doubles the primitive cell. A point with * is interpolated, which is least sure for the lowest branches, and can make a real mode imaginary. At ζ = 0 the longitudinal modes have their shift for that direction.", "Wavevectors q are in the reciprocal axes of the conventional cell. After ≡ comes the shortest equivalent one."], "values": {"has_imaginary_modes": false, "highest_frequency_cm-1": 380, "optical_frequencies_at_gamma_cm-1": [26, 31, 53, 88, 89, 93, 93, 94, 103, 105, 109, 115, 120, 120, 121, 130, 130, 164, 164, 166, 166, 179, 179, 179, 180, 222, 224, 241, 242, 243, 244, 293, 294, 295, 295, 299, 301, 304, 305, 309, 310, 346, 348, 348, 350, 351, 353, 367, 370, 377, 378], "frequencies_at_zone_boundary_cm-1": {"q = (0, 0, 1)": [17, 17, 23, 23, 36, 36, 87, 87, 95, 95, 105, 105, 109, 109, 121, 121, 122, 122, 130, 130, 164, 164, 166, 166, 179, 179, 179, 179, 223, 223, 241, 241, 243, 243, 293, 293, 295, 295, 300, 300, 305, 305, 309, 309, 348, 348, 350, 350, 353, 353, 368, 368, 377, 377], "q = (1/2, 1/2, 1/2)": [55, 56, 68, 69, 82, 86, 88, 88, 90, 91, 94, 102, 105, 108, 108, 116, 118, 119, 140, 142, 144, 144, 146, 146, 149, 149, 160, 162, 207, 208, 242, 242, 266, 267, 289, 289, 305, 305, 312, 312, 321, 322, 329, 330, 332, 333, 338, 340, 347, 348, 372, 374, 377, 379], "q = (0, 1, 0)": [58, 58, 71, 71, 82, 82, 89, 89, 92, 92, 93, 93, 103, 103, 115, 115, 120, 120, 140, 140, 142, 142, 147, 147, 148, 148, 161, 161, 206, 206, 243, 243, 265, 265, 288, 288, 307, 307, 313, 313, 320, 320, 326, 326, 332, 332, 341, 341, 349, 349, 372, 372, 378, 378], "q = (1, 0, 0) ≡ (0, 1, 1)": [59, 59, 70, 70, 83, 83, 89, 89, 92, 92, 92, 92, 103, 103, 117, 117, 120, 120, 140, 140, 142, 142, 147, 147, 148, 148, 161, 161, 206, 206, 243, 243, 265, 265, 288, 288, 307, 307, 313, 313, 320, 320, 326, 326, 332, 332, 341, 341, 349, 349, 374, 374, 376, 376]}, "dispersion_cm-1": {"(ζ, 0, 0)": {"ζ = 0": [0, 0, 0, 26, 31, 53, 88, 89, 93, 93, 94, 103, 105, 115, 120, 120, 121, 127, 130, 130, 164, 164, 166, 166, 179, 179, 179, 180, 222, 224, 241, 242, 243, 244, 293, 294, 295, 295, 299, 301, 304, 305, 309, 310, 346, 348, 348, 351, 352, 353, 367, 370, 377, 378], "ζ = 1/2*": [55, 59, 63, 66, 83, 87, 88, 89, 89, 92, 98, 102, 106, 109, 110, 114, 114, 117, 119, 125, 144, 145, 146, 147, 159, 161, 173, 174, 199, 200, 243, 243, 266, 266, 286, 286, 308, 308, 312, 312, 318, 319, 329, 330, 334, 335, 338, 339, 347, 348, 374, 374, 374, 380], "ζ = 1": [59, 59, 70, 70, 83, 83, 89, 89, 92, 92, 92, 92, 103, 103, 117, 117, 120, 120, 140, 140, 142, 142, 147, 147, 148, 148, 161, 161, 206, 206, 243, 243, 265, 265, 288, 288, 307, 307, 313, 313, 320, 320, 326, 326, 332, 332, 341, 341, 349, 349, 374, 374, 376, 376]}, "(0, ζ, 0)": {"ζ = 0": [0, 0, 0, 26, 31, 53, 88, 89, 93, 94, 94, 105, 109, 115, 120, 120, 121, 121, 130, 130, 164, 164, 166, 166, 179, 179, 179, 180, 222, 224, 241, 242, 243, 244, 293, 294, 295, 295, 299, 301, 304, 305, 309, 310, 346, 348, 350, 350, 351, 353, 367, 370, 377, 378], "ζ = 1/2*": [32, 36, 44, 44, 74, 74, 83, 87, 90, 94, 95, 101, 105, 106, 111, 119, 124, 126, 134, 134, 142, 142, 162, 163, 168, 168, 173, 173, 213, 215, 243, 243, 252, 252, 293, 294, 302, 302, 302, 303, 312, 313, 315, 316, 344, 344, 344, 348, 349, 350, 369, 372, 375, 379], "ζ = 1": [58, 58, 71, 71, 82, 82, 89, 89, 92, 92, 93, 93, 103, 103, 115, 115, 120, 120, 140, 140, 142, 142, 147, 147, 148, 148, 161, 161, 206, 206, 243, 243, 265, 265, 288, 288, 307, 307, 313, 313, 320, 320, 326, 326, 332, 332, 341, 341, 349, 349, 372, 372, 378, 378]}, "(0, 0, ζ)": {"ζ = 0": [0, 0, 0, 26, 31, 53, 88, 89, 93, 94, 103, 105, 109, 115, 120, 120, 121, 122, 130, 130, 164, 164, 166, 166, 179, 179, 179, 180, 222, 224, 241, 242, 243, 244, 293, 294, 295, 295, 299, 301, 304, 305, 309, 310, 348, 348, 350, 351, 352, 353, 367, 370, 377, 378], "ζ = 1/2*": [9, 11, 19, 24, 29, 48, 87, 90, 92, 97, 103, 106, 108, 113, 120, 121, 121, 122, 130, 130, 164, 165, 165, 167, 179, 179, 179, 179, 222, 224, 241, 242, 243, 243, 293, 293, 295, 295, 299, 300, 304, 305, 309, 310, 348, 348, 350, 351, 352, 353, 367, 369, 377, 378], "ζ = 1": [17, 17, 23, 23, 36, 36, 87, 87, 95, 95, 105, 105, 109, 109, 121, 121, 122, 122, 130, 130, 164, 164, 166, 166, 179, 179, 179, 179, 223, 223, 241, 241, 243, 243, 293, 293, 295, 295, 300, 300, 305, 305, 309, 309, 348, 348, 350, 350, 353, 353, 368, 368, 377, 377]}}, "density_of_states": {"bin_width_cm-1": 20, "percent_of_modes": [0, 2, 4, 3, 13, 10, 7, 6, 8, 1, 3, 0, 5, 2, 5, 11, 7, 8, 7, 0]}, "mean_frequency_cm-1": 207, "mean_frequency_by_element_cm-1": {"K": 100, "Ni": 207, "S": 261}, "debye_temperature_of_the_mean_frequency_K": 397, "widest_gap_cm-1": 17, "branch_groups": [{"branches": 30, "range_cm-1": [0, 224], "kinetic_energy_percent": {"K": 40, "Ni": 38, "S": 22}}, {"branches": 20, "range_cm-1": [241, 353], "kinetic_energy_percent": {"S": 74, "Ni": 25}}, {"branches": 4, "range_cm-1": [367, 380], "kinetic_energy_percent": {"S": 64, "Ni": 36}}], "zero_point_energy_meV_per_atom": 38.5, "vibrational_free_energy_meV_per_atom": {"50 K": 38, "100 K": 34, "200 K": 18, "298 K": -9, "600 K": -133, "1000 K": -357}, "vibrational_entropy_J_per_K_mol_atoms": {"50 K": 3.4, "100 K": 10.1, "200 K": 21.9, "298 K": 30.5, "600 K": 47.0, "1000 K": 59.6}, "isochoric_heat_capacity_J_per_K_mol_atoms": {"50 K": 6.4, "100 K": 13.4, "200 K": 20.3, "298 K": 22.6, "600 K": 24.3, "1000 K": 24.7}, "isochoric_specific_heat_at_298_K_J_per_g_K": 0.531, "mean_on_site_force_constant_N_per_m": {"K": 24, "Ni": 187, "S": 145}, "rms_displacement_along_one_axis_at_298_K_Å": {"K": 0.157, "Ni": 0.113, "S": 0.121}, "rms_displacement_along_one_axis_at_0_K_Å": {"K": 0.068, "Ni": 0.046, "S": 0.053}, "rms_displacement_by_axis_at_298_K_Å": {"K": {"a": 0.159, "b": 0.155, "c": 0.156}, "Ni": {"a": 0.108, "b": 0.109, "c": 0.123}, "S": {"a": 0.12, "b": 0.121, "c": 0.122}}}, "structure": {"origin_choice": 2, "cell": {"a": 5.717, "b": 10.016, "c": 26.219}, "sites": [["K", "16g", 0.125, 0.125, 0.5458], ["Ni", "8a", 0.125, 0.125, 0.125], ["Ni", "16g", 0.125, 0.125, 0.3744], ["S", "32h", 0.121, 0.2912, 0.0699]], "relaxed_in": "r²SCAN", "starting_structure": "a measured one from the Crystallography Open Database"}, "ground_state": {"method": "r²SCAN", "program": "dft", "energy_above_hull_meV_per_atom": 0, "magnetic_order": "none"}, "notes_on_the_results": {"notes": ["The optical frequencies at Γ are without the shift of the longitudinal modes, which takes none above the highest.", "The zone's boundary is listed only where a wave doubles the cell. The softest mode there has 46% of its kinetic energy on Ni, 33% on S and 21% on K.", "The remaining notes are on the crystal's structure and ground state.", "At its size, the gap in r²SCAN is typically 20 to 40% too narrow, by our tests, and can be under half the real one."]}, "run_times": {"this_property": ["r²SCAN single point, 66 runs: from 14 s (18 atoms, 160 k-points) to 86 s (36 atoms, 80 k-points) on 16 vCPUs (AMD EPYC), summing to 58 min.", "r²SCAN DFPT permittivity and Born charges with their ground state (18 atoms, 72 k-points, further k-points of its own for the field's response): 27 s on 16 vCPUs (AMD EPYC).", "phonopy, phonon spectrum and thermal properties from given force constants (18 atoms): 7 s on 4 vCPUs (AMD EPYC).", "phonopy, phonon density of states from given force constants (18 atoms): 4 s on 4 vCPUs (AMD EPYC).", "phonopy, phonon dispersion from given force constants (18 atoms): 2 s on 4 vCPUs (AMD EPYC).", "Together these used 15 vCPU-hours."]}}